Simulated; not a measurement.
{"formula": "LaMg6Ga2", "space_group": "P4/mmm", "property": "plasma frequency and Fermi velocity", "method": {"name": "r²SCAN", "program": "The DFT code and BoltzTraP2 26.3.1", "known_error": "In our tests on 28 metals, its plasma frequencies missed the measured ones by 13% in the median and were mostly too high, most of all in the magnets Fe and FeSn, at 1.7 and 2.6 times the measured."}, "notes": ["BoltzTraP2 interpolated the bands from 654 irreducible k-points. The sums over the Fermi surface are at 300 K, without spin–orbit coupling. The plasma frequency is Drude's, unscreened. All electrons are taken to have one mean free path λ, which isn't calculated. Correlations that make electrons heavier are left out."], "structure": {"cell": {"a": 4.447, "c": 10.361}, "sites": [["La", "1a", 0, 0, 0], ["Mg", "1b", 0, 0, 0.5], ["Mg", "1d", 0.5, 0.5, 0.5], ["Mg", "4i", 0, 0.5, 0.2784], ["Ga", "2h", 0.5, 0.5, 0.1192]], "relaxed_in": "r²SCAN", "starting_structure": "a calculated one from the Alexandria database"}, "values": {"plasma_frequency_eV": 4.77, "rms_fermi_velocity_1e5_m_per_s": 7.59, "resistivity_times_mean_free_path_1e-16_ohm_m2": 17.3, "lowest_plasma_frequency_eV": 4.76, "highest_plasma_frequency_eV": 4.81, "resistivity_times_mean_free_path_along_best_axis_1e-16_ohm_m2": 17.0, "resistivity_times_mean_free_path_along_worst_axis_1e-16_ohm_m2": 17.9}, "ground_state": {"method": "r²SCAN", "program": "dft", "energy_above_hull_meV_per_atom": 4, "magnetic_order": "none"}, "notes_on_the_results": {"notes": ["The plasma frequency is 4.76 eV in the ab plane and 4.81 along c, with a root mean square of 4.77. On their own k-mesh, these sums have 0.34 states per eV and atom at the Fermi level.", "The resistivity times λ is 17.0 × 10⁻¹⁶ Ω m² in the ab plane and 17.9 along c, with a harmonic mean of 17.3."]}, "run_times": {"this_property": ["r²SCAN single point with band energies (9 atoms, 256 k-points, bands at 50 k-points): 11 s on 4 vCPUs (AMD EPYC).", "r²SCAN single point with band energies, 6 runs (9 atoms, 256 k-points): from 7 s (bands at 105 k-points) to 13 s (bands at 654 k-points) on 16 vCPUs (AMD EPYC), summing to 62 s.", "BoltzTraP2, band interpolation and Boltzmann transport, 4 runs (9 atoms, 9 bands): from 6 s (50 irreducible k-points) to 12 s (654 irreducible k-points) on 4 vCPUs (AMD EPYC), summing to 35 s.", "Together these used 20 vCPU-minutes."]}}